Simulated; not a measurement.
{"formula": "Ag3AuO2", "space_group": "R-3m", "property": "spin–orbit splittings at the band edges", "method": {"name": "r²SCAN with spin–orbit coupling", "program": "dft", "known_error": "In our tests on 11 semiconductors with no atom heavier than tellurium, r²SCAN's split-off energies were typically 5% under the measured ones (in Carrier and Wei, arXiv:cond-mat/0403409), while its gaps are usually too narrow, and its spin splittings have had only one test against measurement (Sakano et al., arXiv:1205.3005)."}, "notes": ["The bands, and so the gap, were made self-consistent with spin–orbit coupling, with no atom moved.", "The crystal has an inversion, which with time reversal keeps every level twofold, so no band's spins are split.", "Coordinates of k are in the reciprocal axes of the conventional cell.", "The remaining notes are on the crystal's structure and ground state.", "r²SCAN puts Cu's and Ag's filled d levels too high, so such a compound's gap is typically 0.8 to 1.5 eV too narrow, and can close."], "structure": {"cell": {"a": 7.059, "c": 7.408}, "sites": [["Ag", "9d", 0.5, 0, 0.5], ["Au", "3b", 0, 0, 0.5], ["O", "6c", 0, 0, 0.2296]], "relaxed_in": "r²SCAN", "starting_structure": "a calculated one, made by putting other elements into a structure from the Materials Project or the Crystallography Open Database and relaxing it with the learned potential PET-OMat"}, "values": {"r²SCAN_gap_without_the_coupling_eV": 0.67, "r²SCAN_gap_with_the_coupling_eV": 0.73, "valence_top_at": "Γ", "conduction_bottom_at": "near k = (0, 0.15, 0.01)", "valence_spin_splitting_meV": 0, "valence_spin_splitting_coefficient_α_eV_Å": 0, "conduction_spin_splitting_meV": 0, "conduction_spin_splitting_coefficient_α_eV_Å": 0}, "ground_state": {"method": "r²SCAN", "program": "dft", "energy_above_hull_meV_per_atom": 21, "magnetic_order": "none"}, "notes_on_the_results": {"notes": ["Without the coupling, neither edge is a threefold level that lies clear of the other bands, so no split-off energy is given."]}, "run_times": {"this_property": ["r²SCAN+SOC single point with band energies (6 atoms, 175 k-points, with a search for the band edges over many further k-points): 12 s on 16 vCPUs (AMD EPYC)."]}}